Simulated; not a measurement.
{"formula": "IrSb2", "space_group": "P2_1/c", "property": "point defect", "of": {"defect": "N on Sb's site", "site": ["Sb", "4e", 0.1555, 0.6372, 0.3225]}, "method": {"name": "HSE06 supercell at one k-point, with the atoms held where r²SCAN left them after a search in PBEsol, and corrected for its size", "program": "VASP 6.6.1, with our DFT code for the band gap and the permittivities, our DFT code for the step to the valence-band top, and pydefect 0.10.1 for the correction", "known_error": "This sort of defect wasn't checked systematically, but donors' levels deeper than 0.1 eV were 0.3 eV from measured ones on average, and anion vacancies' 0.5 eV. Any check of this hybrid's levels against measurement, here or in the notes, used r²SCAN's step from the supercell's highest filled level to the valence-band top. None was repeated with the hybrid's own step, which is used here. That step is calculated in our DFT code, and is taken to be the same in VASP."}, "notes": ["An electron that might trap itself beside it wasn't sought. Only the nearest neighbours are listed, so longer bonds may be left out."], "caution": "Some of these results are doubtful; see the notes after them.", "values": {"host_band_gap_eV": 0.76, "stable_charges": [2, 1, 0, -2], "further_charges_may_be_stable": true, "transition_levels": [{"charges": "+2/+1", "above_valence_band_eV": 0.08, "below_conduction_band_eV": 0.68}, {"charges": "+1/0", "above_valence_band_eV": 0.25, "below_conduction_band_eV": 0.51}, {"charges": "0/-2", "above_valence_band_eV": 0.58, "below_conduction_band_eV": 0.18}]}, "structure": {"cell": {"a": 6.647, "b": 6.594, "c": 6.746, "beta": 114.76}, "sites": [["Ir", "4e", 0.2287, 0.0007, 0.21], ["Sb", "4e", 0.1555, 0.6372, 0.3225], ["Sb", "4e", 0.3505, 0.1338, 0.6223]], "relaxed_in": "r²SCAN", "starting_structure": "a calculated one from the Materials Project"}, "ground_state": {"method": "r²SCAN", "program": "our DFT code", "energy_above_hull_meV_per_atom": 0, "magnetic_order": "none"}, "notes_on_the_results": {"notes": ["Charges from +2 to −2 were calculated, in a supercell of 48 atoms whose images lie 9.8 Å apart. There, at one mean-value k-point, away from Γ, VASP relaxed 20 defect structures with PBEsol, and then, with r²SCAN, the best at each charge that the defect held. A relaxation stops, often at its first step in the second functional, once it is predicted to gain under 4 meV more in the first or 8 meV in the second, and that gain is counted. One that runs out of steps may have up to 50 meV left. The size correction (after Kumagai and Oba) uses a static permittivity of 29 to 31 by axis. Of two sites it is on the one that is lowest at a charge of 0, by 1.02 eV in PBEsol. Its other charges were started only there, and on another site its levels may differ.", "VASP then ran HSE06 on four of the defect's structures and on the perfect cell, with the atoms held. Those are the states that were stable in r²SCAN or might become so, and the hybrid hasn't tested any other charge. The valence-band top is the perfect cell's highest level, moved by HSE06's own step from its k-point to the true top, and the gap of 0.8 eV is HSE06's by our DFT code. These values leave out spin–orbit coupling, which widens the ground state's gap by 0.04 eV. The step from the perfect cell's highest filled level to the valence-band top is 0.16 eV, by two HSE06 runs in our DFT code on r²SCAN's structures: the perfect supercell at its one k-point, and the crystal's own cell on a k-mesh. Having only one k-point shifts that level, usually downwards through the exact exchange, and counting the step from it cancels that error.", "As the Fermi level rises through the gap, the defect's charge goes from +2 to +1, then 0, then −2. (+2/+1) lies 0.08 eV above the valence-band top and 0.68 eV below the conduction-band bottom. (+1/0) lies 0.25 eV above the valence-band top and 0.51 eV below the conduction-band bottom. (0/−2) lies 0.58 eV above the valence-band top and 0.18 eV below the conduction-band bottom. It takes more than one electron at once, and there the charge −1 lies at most 0.18 eV higher (which is what a free electron adds to the charge of 0), so the size of any negative U isn't known.", "Counting from the valence-band top, the study from r²SCAN's energies, in the same gap, has (+2/+1) at 0.15 eV; (+1/0) at 0.21 eV; (0/−2) at 0.65 eV.", "At a charge of 0, it has 2 Ir at 2.09 Å and 1 Sb at 2.57 Å, where Sb had 3 Ir at 2.62 Å and 1 Sb at 2.86 Å (of which 1 Ir is now 3.10 Å away), and lies 0.4 Å off the site. At a charge of +1, with one unpaired electron and 60% of the atoms' spin on one N, it has 2 Ir at 2.01 Å and 1 Sb at 2.70 Å, where Sb had 3 Ir at 2.62 Å and 1 Sb at 2.86 Å (of which 1 Ir is now 3.39 Å away), and lies 0.6 Å off the site. At a charge of −2, it has 2 Ir at 2.10 Å and 1 Sb at 2.51 Å, where Sb had 3 Ir at 2.62 Å and 1 Sb at 2.86 Å (of which 1 Ir is now 3.09 Å away), and lies 0.4 Å off the site. At a charge of +2, it has 2 Ir at 1.94 Å, where Sb had 3 Ir at 2.62 Å and 1 Sb at 2.86 Å (of which 1 Ir is now 2.97 Å away and 1 Sb is now 3.64 Å away), and lies 0.7 Å off the site.", "That near the valence-band top, and at so high a charge, (+2/+1) may not lie in the gap at all, given the error of the correction for the cell's size. That near the conduction-band bottom, and at so high a charge, (0/−2) may not lie in the gap at all, given the error of the correction for the cell's size.", "The charge +1 is stable by only 0.08 eV, which is within this method's error, so it may not be stable at all.", "The remaining notes are on the crystal's structure and ground state.", "An estimate puts this formula's other structure higher. It rests on a stored DFT result in ABINIT's r²SCAN, shifted by a fit to the scale of our DFT code's r²SCAN. Only the shift depends on a structure that a learned potential relaxed.", "Without spin–orbit coupling, a narrow gap in r²SCAN of a compound of Sb, Te, Hg or Tl can be too wide as well as too narrow."]}, "run_times": {"this_property": ["Our DFT code, r²SCAN single point (12 atoms, 32 k-points): 9 s on 4 vCPUs (AMD EPYC).", "Our DFT code, HSE06 single point with band energies (12 atoms, 64 k-points, bands at 8 k-points): 5.0 min on 16 vCPUs (AMD EPYC).", "Our DFT code, r²SCAN single point with band energies (12 atoms, 72 k-points, bands at 4 k-points): 14 s on 4 vCPUs (AMD EPYC).", "Our DFT code, r²SCAN DFPT Γ-point phonons, permittivity and Born charges with their ground state (12 atoms, 96 k-points, 288-point k-mesh for the density and further k-points of its own for the field's response): 4.4 min on 16 vCPUs (AMD EPYC).", "pydefect, finite-size charge corrections, 22 runs: 2 to 3 s each on 4 vCPUs, summing to 55 s.", "Our DFT code, HSE06 single point of the perfect supercell for the step to the valence-band top (48 atoms, 1 k-point): 34 s on 16 vCPUs (Intel Xeon).", "Our DFT code, HSE06 single point with band edges for the step to the valence-band top (12 atoms, 64 k-points): 44 s on 16 vCPUs (Intel Xeon).", "Its runs, timed or not, include those on the perfect crystal, and the semilocal search for the defect's structures."]}}